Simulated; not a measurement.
{"formula": "Nb2WSe2S4", "space_group": "Cm", "property": "band gap", "method": {"name": "HSE06, without phonons or spin–orbit coupling", "program": "dft", "known_error": "In our tests HSE06 left no gap in two magnets that are measured to have one of about 1 eV or more."}, "notes": ["The calculation keeps the crystal's symmetry, so it could miss a gap that needs orbitals or charges to order, or atoms to pair.", "An atomic sphere holds only a third to three quarters of a 4d or 5d ion's spin."], "caution": "Some of these results are doubtful; see the notes after them.", "structure": {"cell": {"a": 5.761, "b": 10, "c": 6.513, "beta": 107.13}, "sites": [["Nb", "4b", 0, 0.1652, 0], ["W", "2a", 0.4943, 0, 0.0021], ["Se", "4b", 0.2526, 0.3364, 0.2747], ["S", "2a", 0.0905, 0, 0.7521], ["S", "2a", 0.2534, 0, 0.2483], ["S", "4b", 0.08, 0.3379, 0.7594]], "relaxed_in": "r²SCAN+rVV10", "starting_structure": "a calculated one, made by putting other elements into a structure from the Materials Project or the Crystallography Open Database and relaxing it with the learned potential PET-OMat"}, "values": {"band_gap_eV": 0.0, "sizes_of_the_largest_moments_within_atomic_spheres_μB": {"Nb": 0.28, "W": 0.26}}, "ground_state": {"method": "r²SCAN+rVV10", "program": "dft", "energy_above_hull_meV_per_atom": 37, "band_gap_eV": 0.0, "band_gap_with_spin_orbit_eV": 0.0, "magnetic_order": "ferromagnetic", "kind_of_order_is_decided_in_this_method": false}, "notes_on_the_results": {"notes": ["Neither spin has a gap at the Fermi level in HSE06.", "HSE06's run for the gap ends with other moments than the ground state's: the net moment per formula unit goes from 0.50 to 1.52 μB.", "The remaining notes are on the crystal's structure and ground state.", "DFT often gives a metal weak moments that the real one lacks, so this one's may not be real."]}, "run_times": {"this_property": ["HSE06 single point with band energies, 2 runs (9 atoms, 100 k-points, bands at 10 k-points, spin-polarised): 98 s to 2.0 min each on 16 vCPUs (AMD EPYC).", "PBEsol+U single point, 2 runs (9 atoms, 18 k-points, spin-polarised): 9 to 10 s each on 4 vCPUs (AMD EPYC).", "PBEsol+U search for the lowest filling of the orbitals (9 atoms, 18 k-points, spin-polarised, light settings): 22 s on 4 vCPUs (AMD EPYC).", "Together these used 61 vCPU-minutes."]}}